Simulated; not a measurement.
{"material": "amorphous SiO₂/largely crystalline HfO₂ with an oxide layer of 75% Sr and 25% Sc", "family": "dipole layers between amorphous silica and largely crystalline hafnia", "design": {"dopant": "Sc", "codopant": "Sr", "share": 75}, "added_cations_1e14_per_cm2": {"Sc": 1.81, "Sr": 5.44}, "method": "Learned potentials made this structure. NEP89 quenched the two films, and PET-MAD relaxed them, and then, with every mass set to 25 u, melted the middle of the stack at 5000 K, held it at 3200 K for 4.5 ps, cooled it to 1400 K in 9 ps and then to 100 K, and relaxed it. r²SCAN at 500 eV (PAW, Γ point, dipole correction) then relaxed it for up to 12 steps, towards 0.12 eV/Å. Atoms tagged 0 stayed where the potentials put them, and those tagged 2 moved as one body. The undoped stacks' and crystalline oxides' values were calculated beforehand in the DFT code, with the same PAW files. A threshold shift is the vacuum step of a blank, which is the same stack with a layer of HfO₂, less this stack's.", "check_against_measurements": "This method missed its check: for six elements, differences between mean shifts were 0.32 V off, where 0.25 was allowed and predicting no change gives 0.44. That supports a large change's direction, and not its size. The other quantities are unchecked. Measured with Sc alone, in other stacks: −0.05 V for a whole film of its oxide, with fixed charge taken out (Adachi et al., ECS Transactions 11(4), 157, 2007). Measured with Sr alone, in other stacks: the most negative of five caps of unknown dose (Kirsch et al., Applied Physics Letters, 2008), whose shifts were 0.25 to 0.6 V in size (Sivasubramani et al., VLSI Symposium 2007).", "limits": "There is no silicon channel, gate metal or fixed charge, and the layer was put at the interface by hand. The potentials have no explicit long-range electrostatics. PET-MAD's energies favour large dipoles more than r²SCAN's do, so it probably exaggerates differences between layers. The slab's free faces can set its gap. The melt's height is fixed by an assumed volume for each oxide, which the added thickness mostly repeats.", "note": "This is one small glass. Its step scatters from glass to glass by 0.6 to 1.2 V, depending on the layer, so only the mean of many is a prediction. A state's shares are as the DFT code divides it among the atoms, and another division would give other shares.", "zero_of_the_shifts": "The blank only adds HfO₂ to HfO₂, which should shift nothing, yet its vacuum step lies 0.26 ± 0.05 V from that of the stack with no layer, for an unknown cause. So the zero of these shifts is unsure by about that much, and those from the blank were mostly more negative than the measured ones.", "threshold_shift_of_all_cells_V": {"mean": -0.955, "standard_error": 0.077, "cells": 127, "mean_from_the_stack_with_no_layer": -0.691}, "r2SCAN": {"vacuum_step_hafnia_less_silica_eV": -1.129, "slab_gap_eV": 4.103, "highest_filled_state_shares": {"Si": 0.05, "O": 0.94, "Hf": 0.0, "Sc": 0.0, "Sr": 0.01}, "lowest_empty_state_shares": {"Si": 0.0, "O": 0.45, "Hf": 0.49, "Sc": 0.02, "Sr": 0.04}, "threshold_shift_V": -0.649, "largest_force_left_eV_per_angstrom": 0.108, "dopants": {"Sc": {"effective_coordination_number": 4.52, "oxygen_bond_angstrom": 2.072, "share_of_its_oxygens_on_Si": 0.44, "share_of_its_oxygens_on_Hf": 0.56}, "Sr": {"effective_coordination_number": 5.66, "oxygen_bond_angstrom": 2.55, "share_of_its_oxygens_on_Si": 0.56, "share_of_its_oxygens_on_Hf": 0.59}}, "Si_O_Si_bridges": 41, "oxygens_on_one_Si": 14, "O_O_bonds": 0}, "structure_from_the_learned_potentials": {"cell_angstrom": [10.5, 10.5, 29.0], "elements": "Si O O Si O O O O O O O O O O Si O O O O Si O Si O Si O O O Si O O Si O Si Si O O O O O Si O O Si Si Si Si Si O O O O O O Si Si O O O Si Si Si Si O O O O O O Si Si O O O O O Hf O O Hf Hf O O O Hf Hf O Hf O Hf O O Hf O O O O O O O O O O Hf Hf O Hf O Hf Hf Hf O O Hf O O O O O O O O Hf O O O O O O Hf O O Hf O Hf Hf O Hf O Hf Hf Hf O O O O O O O Sc Sr O Sr O Sr O Sr O Sr Sc O Sr", "tags": "01100000110010110111111101010010011001101110101111100110110000110000011012222112121222122211122222122121112111112111221112112121122211112221212211111111111111111", "positions_angstrom": [[5.218, 5.362, 8.001], [2.446, 7.019, 16.583], [8.29, 3.853, 9.364], [4.324, 3.213, 6.112], [1.137, 1.319, 5.928], [6.629, 0.207, 6.131], [0.399, 10.289, 8.082], [4.559, 6.758, 7.442], [0.42, 4.436, 9.544], [7.331, 9.532, 11.846], [2.836, 3.386, 5.471], [2.194, 7.564, 6.658], [0.73, 8.107, 10.043], [7.838, 1.337, 8.248], [0.944, 2.96, 9.171], [9.296, 6.285, 10.08], [4.456, 1.588, 6.241], [9.103, 9.444, 9.81], [5.139, 4.713, 12.291], [9.072, 1.747, 12.349], [5.3, 5.366, 9.62], [4.332, 9.895, 9.403], [3.485, 0.463, 10.281], [3.303, 1.994, 10.846], [0.028, 6.51, 5.51], [10.242, 2.766, 12.445], [10.154, 7.907, 7.663], [10.371, 7.082, 11.02], [5.563, 3.87, 5.236], [4.366, 4.037, 7.535], [9.759, 4.986, 15.729], [4.326, 9.26, 6.29], [7.028, 4.199, 5.938], [9.448, 4.979, 9.135], [9.472, 8.073, 12.026], [3.38, 8.829, 8.654], [7.637, 2.713, 6.146], [5.298, 9.039, 10.348], [4.987, 10.39, 12.641], [1.472, 2.885, 6.207], [2.906, 5.047, 10.952], [9.657, 0.183, 12.186], [5.745, 9.226, 11.89], [0.607, 7.782, 6.34], [4.957, 4.791, 13.927], [0.201, 0.11, 6.461], [8.866, 9.486, 11.436], [3.238, 2.028, 12.436], [7.948, 1.875, 13.513], [2.762, 10.112, 17.647], [5.388, 7.834, 12.65], [1.792, 2.91, 7.798], [9.182, 0.542, 6.15], [4.39, 4.642, 10.787], [8.544, 2.233, 9.407], [9.522, 5.233, 7.56], [4.543, 2.979, 10.402], [1.854, 2.425, 10.344], [10.381, 8.952, 8.896], [7.81, 1.194, 6.646], [5.103, 0.162, 6.683], [3.623, 8.076, 7.229], [10.12, 2.038, 9.106], [8.109, 1.803, 10.921], [5.194, 0.178, 8.29], [0.514, 9.245, 5.626], [6.644, 5.122, 7.233], [0.252, 3.848, 5.734], [9.777, 5.136, 5.972], [5.052, 7.875, 14.234], [2.424, 0.486, 15.397], [8.309, 4.967, 5.25], [8.236, 0.792, 15.98], [5.585, 8.365, 21.939], [5.586, 5.646, 21.754], [2.088, 6.9, 23.336], [2.087, 5.647, 21.754], [2.118, 7.91, 19.266], [9.242, 4.893, 19.364], [5.583, 1.645, 23.328], [7.389, 9.596, 20.031], [3.833, 0.352, 23.692], [3.952, 9.706, 20.144], [7.334, 9.482, 22.225], [0.335, 4.238, 22.242], [2.082, 3.12, 21.946], [8.883, 1.456, 19.815], [7.332, 2.792, 23.762], [9.082, 1.645, 23.33], [9.085, 3.123, 21.949], [6.157, 3.841, 14.433], [3.816, 1.17, 16.759], [6.97, 1.856, 19.703], [7.334, 8.046, 23.758], [2.078, 0.396, 21.741], [9.089, 5.651, 21.761], [9.082, 0.398, 21.742], [2.087, 8.367, 21.938], [0.159, 9.574, 20.133], [0.332, 2.791, 23.764], [5.583, 0.394, 21.74], [9.384, 2.971, 18.709], [3.835, 4.235, 22.235], [2.022, 10.042, 19.514], [1.419, 1.502, 19.162], [5.771, 3.618, 18.829], [3.836, 8.048, 23.757], [0.98, 6.904, 18.095], [7.361, 2.538, 15.464], [2.185, 3.364, 19.243], [7.78, 8.471, 17.381], [1.961, 5.098, 18.214], [5.586, 6.898, 23.337], [4.866, 5.232, 17.785], [4.599, 1.859, 18.713], [3.889, 4.09, 20.072], [7.332, 0.35, 23.697], [3.838, 5.603, 23.709], [3.667, 8.558, 14.654], [0.334, 8.658, 17.278], [2.805, 2.931, 17.155], [3.836, 9.483, 22.221], [7.311, 4.545, 19.924], [9.242, 3.453, 15.615], [7.336, 5.604, 23.715], [0.478, 4.257, 20.161], [9.086, 8.369, 21.947], [9.7, 6.948, 19.271], [2.047, 8.924, 15.976], [5.585, 3.119, 21.943], [0.343, 5.604, 23.718], [2.082, 1.645, 23.329], [9.695, 5.39, 17.344], [5.639, 0.27, 19.584], [6.845, 9.944, 16.322], [0.868, 8.637, 14.407], [0.337, 9.485, 22.223], [0.33, 0.35, 23.698], [9.088, 6.902, 23.343], [9.029, 8.852, 18.891], [7.334, 4.237, 22.24], [6.291, 8.516, 15.063], [3.833, 2.792, 23.758], [0.34, 8.048, 23.757], [0.595, 6.269, 12.186], [5.59, 1.226, 15.705], [0.698, 5.324, 15.046], [9.186, 0.284, 18.338], [10.399, 7.016, 13.939], [1.64, 4.087, 12.781], [6.826, 3.497, 17.185], [0.024, 1.554, 16.738], [8.83, 6.105, 14.959], [5.843, 2.1, 12.452], [3.536, 4.395, 14.572], [4.046, 6.646, 19.795], [5.47, 10.077, 17.729], [6.923, 6.273, 16.45], [3.179, 5.029, 16.545], [5.2, 6.276, 14.63], [2.539, 10.288, 13.038]]}, "structure_after_r2SCAN": {"cell_angstrom": [10.5, 10.5, 29.0], "elements": "Si O O Si O O O O O O O O O O Si O O O O Si O Si O Si O O O Si O O Si O Si Si O O O O O Si O O Si Si Si Si Si O O O O O O Si Si O O O Si Si Si Si O O O O O O Si Si O O O O O Hf O O Hf Hf O O O Hf Hf O Hf O Hf O O Hf O O O O O O O O O O Hf Hf O Hf O Hf Hf Hf O O Hf O O O O O O O O Hf O O O O O O Hf O O Hf O Hf Hf O Hf O Hf Hf Hf O O O O O O O Sc Sr O Sr O Sr O Sr O Sr Sc O Sr", "tags": "01100000110010110111111101010010011001101110101111100110110000110000011012222112121222122211122222122121112111112111221112112121122211112221212211111111111111111", "positions_angstrom": [[5.218, 5.362, 8.001], [2.924, 6.696, 16.479], [8.343, 3.833, 9.366], [4.324, 3.213, 6.112], [1.137, 1.319, 5.928], [6.629, 0.207, 6.131], [0.399, 10.289, 8.082], [4.559, 6.758, 7.442], [0.473, 4.426, 9.541], [7.44, 9.572, 11.831], [2.836, 3.386, 5.471], [2.194, 7.564, 6.658], [0.762, 8.115, 10.023], [7.838, 1.337, 8.248], [0.996, 2.943, 9.193], [9.344, 6.271, 10.072], [4.456, 1.588, 6.241], [9.093, 9.392, 9.79], [5.469, 4.53, 12.249], [9.256, 1.687, 12.234], [5.401, 5.315, 9.606], [4.386, 9.844, 9.4], [3.552, 0.384, 10.316], [3.406, 1.935, 10.841], [0.028, 6.51, 5.51], [10.395, 2.739, 12.27], [10.154, 7.907, 7.663], [10.442, 7.051, 10.995], [5.563, 3.87, 5.236], [4.366, 4.037, 7.535], [10.154, 4.762, 15.637], [4.326, 9.26, 6.29], [7.028, 4.199, 5.938], [9.494, 4.961, 9.133], [9.562, 8.03, 12.027], [3.38, 8.829, 8.654], [7.637, 2.713, 6.146], [5.402, 8.971, 10.283], [5.08, 10.212, 12.608], [1.472, 2.885, 6.207], [3.144, 4.985, 11.06], [9.849, 0.128, 12.076], [5.889, 9.11, 11.819], [0.607, 7.782, 6.34], [5.316, 4.596, 13.885], [0.201, 0.11, 6.461], [8.97, 9.44, 11.422], [3.351, 1.933, 12.432], [8.181, 1.717, 13.439], [3.395, 9.695, 17.557], [5.709, 7.67, 12.546], [1.792, 2.91, 7.798], [9.182, 0.542, 6.15], [4.603, 4.534, 10.81], [8.594, 2.218, 9.384], [9.522, 5.233, 7.56], [4.682, 2.876, 10.398], [1.985, 2.418, 10.309], [10.381, 8.952, 8.896], [7.81, 1.194, 6.646], [5.103, 0.162, 6.683], [3.623, 8.076, 7.229], [10.174, 2.018, 9.113], [8.202, 1.744, 10.889], [5.194, 0.178, 8.29], [0.514, 9.245, 5.626], [6.644, 5.122, 7.233], [0.252, 3.848, 5.734], [9.777, 5.136, 5.972], [5.468, 7.67, 14.149], [2.807, 0.264, 15.417], [8.309, 4.967, 5.25], [8.726, 0.58, 15.884], [6.197, 7.987, 21.849], [6.198, 5.268, 21.664], [2.7, 6.522, 23.246], [2.699, 5.269, 21.664], [2.661, 7.548, 19.174], [9.808, 4.544, 19.288], [6.195, 1.267, 23.238], [8.01, 9.257, 19.933], [4.445, -0.026, 23.602], [4.552, 9.326, 20.053], [7.946, 9.105, 22.134], [0.947, 3.86, 22.152], [2.694, 2.742, 21.856], [9.481, 1.104, 19.739], [7.944, 2.414, 23.672], [9.694, 1.267, 23.24], [9.697, 2.745, 21.859], [6.476, 3.616, 14.429], [4.316, 0.848, 16.721], [7.566, 1.503, 19.618], [7.946, 7.669, 23.668], [2.69, 0.019, 21.651], [9.701, 5.273, 21.67], [9.694, 0.02, 21.651], [2.699, 7.989, 21.848], [0.748, 9.234, 20.046], [0.945, 2.414, 23.673], [6.195, 0.016, 21.65], [9.959, 2.626, 18.622], [4.447, 3.857, 22.144], [2.62, 9.654, 19.415], [2.059, 1.138, 19.045], [6.341, 3.257, 18.809], [4.448, 7.671, 23.667], [1.512, 6.549, 18.002], [7.773, 2.299, 15.391], [2.752, 3.018, 19.175], [8.364, 8.195, 17.232], [2.548, 4.794, 18.195], [6.198, 6.521, 23.247], [5.412, 4.947, 17.762], [5.199, 1.486, 18.63], [4.477, 3.705, 19.988], [7.944, -0.028, 23.607], [4.45, 5.226, 23.619], [4.091, 8.342, 14.604], [0.852, 8.345, 17.255], [3.401, 2.652, 17.121], [4.448, 9.105, 22.13], [7.902, 4.172, 19.872], [9.657, 3.232, 15.457], [7.948, 5.226, 23.624], [1.049, 3.879, 20.079], [9.698, 7.992, 21.856], [10.252, 6.608, 19.182], [2.52, 8.628, 15.921], [6.197, 2.741, 21.853], [0.955, 5.226, 23.628], [2.694, 1.267, 23.239], [10.264, 5.048, 17.266], [6.238, -0.096, 19.502], [7.39, 9.669, 16.213], [1.242, 8.44, 14.387], [0.949, 9.107, 22.132], [0.942, -0.028, 23.608], [9.7, 6.524, 23.253], [9.633, 8.524, 18.749], [7.947, 3.859, 22.15], [6.737, 8.312, 14.927], [4.445, 2.415, 23.668], [0.952, 7.67, 23.666], [0.723, 6.214, 12.101], [6.062, 0.93, 15.647], [1.025, 5.188, 14.879], [9.8, -0.028, 18.237], [10.666, 6.884, 13.918], [1.835, 4.007, 12.772], [7.343, 3.236, 17.146], [0.503, 1.329, 16.639], [9.161, 5.898, 14.979], [6.015, 1.893, 12.452], [3.891, 4.214, 14.52], [4.538, 6.269, 19.749], [6.078, 9.712, 17.659], [7.301, 6.05, 16.445], [3.75, 4.733, 16.533], [5.615, 6.08, 14.561], [2.72, 10.156, 13.031]]}, "run_times": ["melt and quench of 2 cells with the learned potential PET-MAD, 64 runs (161 atoms): 1,983 to 5,101 s each on 4 vCPUs (AMD EPYC, Intel Xeon).", "r²SCAN relaxation, 127 runs (161 atoms): 94 to 748 s each on 16 vCPUs (AMD EPYC, Intel Xeon).", "HSE06 single point, 4 runs (161 atoms): 388 to 964 s each on 16 vCPUs (AMD EPYC, Intel Xeon)."]}